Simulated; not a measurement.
{"formula": "Na6OsO6(O2)", "space_group": "P-1", "property": "relaxed structure and formation energy", "method": {"name": "r²SCAN", "program": "dft", "known_error": "On oxides and halides in our tests, it missed measured formation enthalpies by 0.07 eV per atom and volumes by 1% on average. Its competing phases and elements may have used any of our builds. Put on one zero, their energies agreed within 0.13 meV per atom in nine of ten, but about one magnetic run in fifty ended in another state."}, "notes": ["A learned potential took the relaxation's first steps, and DFT finished it. No distortion of lower symmetry was looked for, except any that an order of spins or orbitals brings, so the crystal may be unstable against one.", "The values with spin–orbit coupling rest on a further run, with no atom moved. All the others leave it out.", "The hull is built from a list of measured and predicted phases of these elements, in the same method. Most of those were relaxed by a learned potential and then loosely by DFT, which in a few left the potential's cell as it was.", "In our tests the cohesive energies of 22 transition metals missed by 0.4 eV per atom on average, and a compound carries its elements' errors in proportion.", "A label such as Na1 counts that element's sites, in the structure's order.", "The formation energy is relative to bcc Na, hcp Os and O₂ molecules."], "caution": "Some of these results are doubtful; see the notes after them.", "structure": {"cell": {"a": 5.613, "b": 5.634, "c": 6.155, "alpha": 103.95, "beta": 90.3, "gamma": 101.62}, "sites": [["Na", "2i", 0.1293, 0.3003, 0.5544], ["Na", "2i", 0.2823, 0.5836, 0.1065], ["Na", "2i", 0.4636, 0.8478, 0.7334], ["Os", "1a", 0, 0, 0], ["O", "2i", 0.0671, 0.7017, 0.826], ["O", "2i", 0.1348, 0.9416, 0.2546], ["O", "2i", 0.3039, 0.1714, 0.9452], ["O", "2i", 0.4571, 0.5528, 0.4135]], "relaxed_in": "r²SCAN", "before_relaxation": {"source": "a calculated one from the Alexandria database", "space_group": "R-3", "cell": {"a": 8.868, "c": 8.889}, "sites": [["Na", "18f", 0.0504, 0.2467, 0.6926], ["Os", "3a", 0, 0, 0], ["O", "6c", 0, 0, 0.4215], ["O", "18f", 0.0505, 0.1961, 0.1237]]}}, "values": {"formation_energy_eV_per_atom": -1.455, "energy_above_hull_meV_per_atom": 12, "cohesive_energy_eV_per_atom": 3.94, "band_gap_eV": 0.25, "gap_is_direct": false, "least_direct_gap_eV": 0.28, "density_g_per_cm3": 4.1, "volume_Å3_per_atom": 12.31, "magnetic_order": "none", "formation_energy_with_spin_orbit_eV_per_atom": -1.455, "band_gap_with_spin_orbit_eV": 0.22, "least_direct_gap_with_spin_orbit_eV": 0.25, "dimensions_of_bonding": 3, "is_polar": false, "nearest_neighbours_Å": {"O–O": 1.46, "Os–O": 1.86, "Na–O": 2.18}, "neighbours": {"Na1": "7 O (6 at 2.29 to 2.58 and 1 at 2.89 Å)", "Na2": "6 O at 2.18 to 2.52 Å [NaO₆ octahedron, uneven bonds, angles 68 to 104°]", "Na3": "6 O at 2.24 to 2.40 Å", "Os": "6 O (4 at 1.86 and 2 at 1.87 Å) [OsO₆ octahedron]", "O1": "1 Os at 1.87 Å and 5 Na at 2.34 to 2.58 Å", "O2": "1 Os at 1.86 Å and 4 Na (2 at 2.32, 1 at 2.33 and 1 at 2.39 Å)", "O3": "1 Os at 1.86 Å and 5 Na (4 at 2.31 to 2.52 and 1 at 2.89 Å)", "O4": "1 O at 1.46 Å and 5 Na at 2.18 to 2.39 Å"}, "shortest_distances_of_other_pairs_Å": {"Na–Na": 2.99, "Na–Os": 3.23}, "lowest_mixture_of_other_formulas": [{"formula": "Na5OsO6", "space_group": "C2/m", "share_of_atoms": 0.8, "formation_energy_eV_per_atom": -1.619, "structure_is_from": "the Materials Project"}, {"formula": "NaO2", "space_group": "Pnnm", "share_of_atoms": 0.2, "formation_energy_eV_per_atom": -0.856, "structure_is_from": "the Materials Project"}], "energy_above_that_mixture_meV_per_atom": 12}, "notes_on_the_results": {"notes": ["With a gap as narrow as this crystal's, r²SCAN can put the wrong valley lowest, as it does in Ge.", "The crystal's relaxation began in space group R-3 with 15 atoms in the primitive cell, and didn't keep that symmetry.", "Through its 7 O, Na1 shares faces with 2 Na, edges with 7 Na and 2 Os, and corners with 6 Na and 1 Os. Through its 6 O, Na2 shares edges with 9 Na and 2 Os, and corners with 5 Na (Na–O–Na 120 to 161°) and 1 Os. Through its 6 O, Na3 shares faces with 2 Na, edges with 5 Na and 2 Os, and corners with 7 Na (Na–O–Na 93 to 165°). Through its 6 O, Os shares edges with 12 Na, and corners with 4 Na.", "Another structure of this formula, one from Alexandria in space group R-3, lies 38 meV per atom above the crystal.", "No lower state came from starting with parallel or opposed spins.", "The band gap is indirect, from the zone-boundary point k = (0, 0.5, 0) to the zone-boundary point k = (0, 0, 0.5). The least direct gap lies at the zone-boundary point k = (0, 0, 0.5). Here k is in the reciprocal axes of the conventional cell.", "Spin–orbit coupling changes the gap by at most a third, and on average narrows the direct gaps by under a third of the least one, so the bands are taken not to be inverted by it.", "In r²SCAN, a gap as narrow as this crystal's is often half the real one, or less."]}, "run_times": {"relaxation_and_ground_state": ["The learned potential PET-MAD, first guess at the structure, which DFT may not use (15 atoms): 9 s on 4 vCPUs (AMD EPYC).", "r²SCAN single point, 7 runs (15 atoms): from 11 s (5×5×5 k-mesh, light settings) to 20 s (5×5×5 k-mesh, spin-polarised, light settings) on 4 vCPUs (Intel Xeon), summing to 1.8 min.", "r²SCAN single point, 6 runs (spin-polarised): from 8 s (30 atoms, 4×4×4 k-mesh, light settings) to 30 s (30 atoms, 64 k-points, light settings) on 16 vCPUs, summing to 1.7 min.", "r²SCAN relaxation, 8 runs: from 10 s (15 atoms, 120 k-points, 2 steps) to 4.0 min (30 atoms, 120 k-points, spin-polarised, 19 steps) on 16 vCPUs, summing to 12 min.", "r²SCAN relaxation, 2 runs (30 atoms, 120 k-points, spin-polarised, 29 steps): 78 to 80 min each on 32 vCPUs (Intel Xeon).", "r²SCAN relaxation, 2 runs: 3.5 min (30 atoms, 60 k-points, 2 steps) and 3.6 min (15 atoms, 250 k-points, 8 steps) on 16 vCPUs (Intel Xeon).", "r²SCAN single point (15 atoms, 250 k-points): 37 s on 16 vCPUs (Intel Xeon).", "r²SCAN single point (30 atoms, 252 k-points, spin-polarised): 14 min on 32 vCPUs (Intel Xeon).", "r²SCAN single point, 31 runs: from 9 s (15 atoms, 80 k-points, light settings) to 2.6 min (30 atoms, 64 k-points, spin-polarised, light settings) on 4 vCPUs (Intel Xeon), summing to 19 min.", "r²SCAN relaxation, 6 runs (15 atoms): from 11 s (48 k-points, 2 steps) to 3.6 min (90 k-points, spin-polarised, 14 steps) on 4 vCPUs (Intel Xeon), summing to 8.5 min.", "r²SCAN single point with band energies, 3 runs (15 atoms, 144 k-points): from 38 s (bands at 30 k-points) to 49 s (bands at 371 k-points) on 4 vCPUs (Intel Xeon), summing to 2.1 min.", "r²SCAN+SOC single point with band energies (15 atoms, 72 k-points, bands at 11 k-points): 45 s on 4 vCPUs (Intel Xeon).", "r²SCAN+SOC single point with band energies (15 atoms, 72 k-points, with a search for the band edges over many further k-points): 26 s on 16 vCPUs (Intel Xeon).", "Together these used 100 vCPU-hours."]}}